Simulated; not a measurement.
{"formula": "RaMg2Sb2", "space_group": "P-3m1", "property": "relaxed structure and formation energy", "method": {"name": "r²SCAN+rVV10", "program": "dft", "known_error": "On compounds with a large volume per atom in our tests, it missed measured formation enthalpies by 0.06 eV per atom and volumes by 1.7% on average."}, "notes": ["A learned potential took the relaxation's first steps, and DFT finished it. No distortion of lower symmetry was looked for, except any that an order of spins or orbitals brings, so the crystal may be unstable against one.", "The values with spin–orbit coupling rest on a further run, with no atom moved. All the others leave it out.", "The hull is built from a list of measured and predicted phases of these elements, in the same method. Most of those were relaxed by a learned potential and then loosely by DFT, which in a few left the potential's cell as it was.", "The formation energy is relative to bcc Ra, hcp Mg and rhombohedral Sb.", "Nearly all the compounds of Ra from which the hull is built are copies of like elements' compounds, so a missing competing phase is likelier than usual.", "Radium has no stable isotope, so this crystal is radioactive.", "The gap in r²SCAN+rVV10 is typically 20 to 30% too narrow, by our tests.", "With spin–orbit coupling a gap in r²SCAN+rVV10 is usually too narrow, so it needn't be nearer the real one than the gap without."], "values": {"formation_energy_eV_per_atom": -0.9, "energy_above_hull_meV_per_atom": 0, "cohesive_energy_eV_per_atom": 3.08, "band_gap_eV": 1.21, "gap_is_direct": false, "least_direct_gap_eV": 1.79, "density_g_per_cm3": 5.15, "volume_Å3_per_atom": 33.42, "magnetic_order": "none", "formation_energy_with_spin_orbit_eV_per_atom": -0.901, "band_gap_with_spin_orbit_eV": 1.01, "least_direct_gap_with_spin_orbit_eV": 1.59, "dimensions_of_bonding": 3, "is_polar": false, "nearest_neighbours_Å": {"Mg–Sb": 2.89, "Ra–Sb": 3.6}, "neighbours": {"Ra": "6 Sb at 3.60 Å [octahedron, angles 84 to 96°]", "Mg": "4 Sb (1 at 2.89 and 3 at 2.91 Å) and 3 Mg at 3.43 Å", "Sb": "4 Mg (1 at 2.89 and 3 at 2.91 Å) and 3 Ra at 3.60 Å"}, "lowest_mixture_of_other_formulas": [{"formula": "Ra2Mg2Sb3", "space_group": "C2/m", "share_of_atoms": 0.7, "formation_energy_eV_per_atom": -0.955, "structure_is_by_analogy": true}, {"formula": "Mg3Sb2", "space_group": "Ia-3", "share_of_atoms": 0.25, "formation_energy_eV_per_atom": -0.492, "structure_is_from": "the Materials Project"}, {"formula": "Mg", "share_of_atoms": 0.05}], "energy_above_that_mixture_meV_per_atom": -108}, "structure": {"cell": {"a": 4.805, "c": 8.36}, "sites": [["Ra", "1a", 0, 0, 0], ["Mg", "2d", "1/3", "2/3", 0.3791], ["Sb", "2d", "1/3", "2/3", 0.725]], "relaxed_in": "r²SCAN+rVV10", "before_relaxation": {"source": "a calculated one, made by putting other elements into a structure from the Materials Project or the Crystallography Open Database, with its cell estimated from like compounds, by learned potentials and a fit to DFT's volumes", "space_group": "P-3m1", "cell": {"a": 4.799, "c": 8.612}, "sites": [["Ra", "1a", 0, 0, 0], ["Mg", "2d", "1/3", "2/3", 0.3823], ["Sb", "2d", "1/3", "2/3", 0.7199]]}}, "notes_on_the_results": {"notes": ["The Mg₃Sb₂ in the mixture lies 7 meV per atom below its usual form, which is in space group P-3m1 (COD 1539534).", "Another structure of this formula, one built by analogy with a form of BaZn₂Sb₂, in space group Pnma, lies 16 meV per atom above the crystal.", "The relaxed crystal is itself among the listed phases, one built by analogy with a form of BaMg₂Sb₂.", "No moments survive from a start with parallel spins.", "The band gap is indirect, from Γ to M. The least direct gap lies at Γ."]}, "run_times": {"relaxation_and_ground_state": ["r²SCAN+rVV10 single point, 3 runs (5 atoms): from 7 s (48 k-points) to 23 s (75 k-points, spin-polarised) on 4 vCPUs (Intel Xeon), summing to 40 s.", "r²SCAN+rVV10 relaxation (5 atoms, 75 k-points, 5 steps): 21 s on 4 vCPUs (AMD EPYC 9R45).", "r²SCAN+rVV10 single point with band energies, 2 runs (5 atoms, 75 k-points): 7 s (bands at 28 k-points) and 34 s (bands at 68 k-points) on 4 vCPUs.", "r²SCAN+rVV10+SOC single point with band energies, 2 runs (5 atoms, 48 k-points): 59 s (bands at 10 k-points) and 2.4 min (with a search for the band edges over many further k-points) on 4 vCPUs (Intel Xeon).", "Together these used 20 vCPU-minutes."]}}